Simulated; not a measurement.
{"formula": "Ca2CuF8", "space_group": "C2/m", "property": "electronic permittivity and Born charges", "method": {"name": "HSE06 perturbation theory, with the ions held, on the structure from r²SCAN, in its magnetic order", "program": "dft", "known_error": "In our tests of HSE06 on 15 magnetic insulators, beside four in which it gave no value or didn't finish, the electronic permittivity was typically 6% from the measured one, and no crystal's mean error was much over 10%, except in two compounds of Eu, whose values were 20 and 51% too high."}, "notes": ["The indices and the reflectance, at normal incidence, hold well below the gap and above the vibrations, and the polarisability is by Clausius and Mossotti's relation. A single permittivity is a mean over directions, and the single index and the reflectance follow from the mean electronic permittivity. The principal indices are listed lowest first, and the birefringence is their spread.", "Tensors have x along a and y in the plane of a and b, and a Born tensor is that of the atom at its site's listed position, with a row for each direction of the field. An element's sites are numbered in the structure's order.", "The structure's stability wasn't tested in HSE06.", "The remaining notes are on the crystal's structure and ground state.", "r²SCAN can choose the wrong magnetic order, or give one to a crystal that really has none."], "caution": "Some of these results are doubtful; see the notes after them.", "structure": {"cell": {"a": 9.458, "b": 7.185, "c": 4.435, "beta": 110.17}, "sites": [["Ca", "4i", 0.3409, 0, 0.6407], ["Cu", "2a", 0, 0, 0], ["F", "4i", 0.1124, 0, 0.7626], ["F", "4i", 0.4082, 0, 0.1903], ["F", "8j", 0.1301, 0.177, 0.2621]], "relaxed_in": "r²SCAN", "starting_structure": "a calculated one from the Alexandria database"}, "values": {"electronic_permittivity": 2.97, "refractive_index": 1.72, "principal_refractive_indices": [1.643, 1.73, 1.791], "birefringence": 0.148, "reflectance_below_the_gap": 0.07, "electronic_polarisability_Å3_per_formula_unit": 13.4, "electronic_permittivity_tensor": [[3.01, 0, -0.06], [0, 2.7, 0], [-0.06, 0, 3.19]], "born_charges_e": [{"site": "Ca", "mean": 2.69, "tensor": [[2.91, 0, 0.2], [0, 2.51, 0], [-0.12, 0, 2.66]]}, {"site": "Cu", "mean": 2.24, "tensor": [[2.06, 0, 0.1], [0, 2.29, 0], [0.42, 0, 2.37]]}, {"site": "F1", "mean": -0.58, "tensor": [[-1.18, 0, 0.39], [0, -0.17, 0], [0.63, 0, -0.41]]}, {"site": "F2", "mean": -1.2, "tensor": [[-1.36, 0, 0.06], [0, -0.87, 0], [0.18, 0, -1.35]]}, {"site": "F3", "mean": -1.02, "tensor": [[-0.7, -0.43, -0.35], [-0.34, -1.31, -0.47], [-0.45, -0.42, -1.05]]}]}, "ground_state": {"method": "r²SCAN", "program": "dft", "energy_above_hull_meV_per_atom": 40, "magnetic_order": "antiferromagnetic"}, "notes_on_the_results": {"notes": ["Where the gap without exact exchange is narrow or closed, as it is here, HSE06's electronic permittivity can be far off.", "The remaining notes are on the crystal's structure and ground state.", "Without a U, the gap in r²SCAN of a compound with moments on an open d shell can be several times too narrow."]}, "run_times": {"this_property": ["HSE06 single point (22 atoms, 30 k-points, spin-polarised): 75 s on 16 vCPUs (Intel Xeon).", "HSE06 DFPT permittivity and Born charges with their ground state (22 atoms, 30 k-points, further k-points of its own for the field's response, spin-polarised): 8.2 min on 32 vCPUs (AMD EPYC).", "Together these used 4.7 vCPU-hours."]}}